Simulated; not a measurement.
{"formula": "Ti5Si4", "space_group": "P4_12_12", "property": "a calculation that gave no result", "of": {"calculation": "the vibrations' shifts with pressure"}, "method": {"name": "the vibrations' shifts with pressure, for the crystal as relaxed in r²SCAN", "program": "dft"}, "structure": {"cell": {"a": 6.684, "c": 12.157}, "sites": [["Ti", "4a", 0.1713, 0.1713, 0], ["Ti", "8b", 0.0028, 0.3458, 0.2178], ["Ti", "8b", 0.0041, 0.8507, 0.1219], ["Si", "8b", 0.0453, 0.3007, 0.8131], ["Si", "8b", 0.1427, 0.7946, 0.9227]], "relaxed_in": "r²SCAN", "starting_structure": "a calculated one from the Materials Project"}, "ground_state": {"method": "r²SCAN", "program": "dft", "energy_above_hull_meV_per_atom": 0, "magnetic_order": "none"}, "notes_on_the_results": {"notes": ["It was stopped before it finished."]}, "run_times": {"this_calculation": ["r²SCAN relaxation in a fixed cell, 5 runs (36 atoms, 192 k-points): from 61 s (1 step) to 2.4 min (4 steps) on 16 vCPUs (AMD EPYC), summing to 8.1 min.", "r²SCAN DFPT Γ-point phonons with their ground state (36 atoms, 192 k-points): 5.0 h on 16 vCPUs (AMD EPYC).", "r²SCAN DFPT Γ-point phonons with their ground state, unfinished (36 atoms, 192 k-points): 5.0 h on 16 vCPUs (AMD EPYC).", "Together these used 161 vCPU-hours."]}}